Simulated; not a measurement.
{"formula": "AgAuF4", "space_group": "I4/mcm", "property": "point defect", "of": {"defect": "S on F's site"}, "method": {"name": "HSE06 supercell at one k-point, with the atoms held where r²SCAN left them after a search in PBEsol, and corrected for its size", "program": "VASP 6.6.1, with our DFT code for the band gap and the permittivities, and pydefect 0.10.1 for the correction", "known_error": "Only two deep acceptors' levels were checked, which were 0.06 and 0.13 eV deeper than measured."}, "notes": ["Charges from +1 to −1 were calculated, in a supercell of 60 atoms whose images lie 10.5 Å apart. There, at one mean-value k-point, away from Γ, VASP relaxed nine defect structures with PBEsol, and then, with r²SCAN, the best at each charge that the defect held. A relaxation stops, often at its first step in the second functional, once it is predicted to gain under 4 meV more in the first or 8 meV in the second, and that gain is counted. One that runs out of steps may have up to 50 meV left. The size correction (after Kumagai and Oba) uses a static permittivity of 5.6 to 6.9 by axis.", "Each charge's spin was chosen at a k-point that splits degenerate levels, and in PBEsol unless another came close there, so a higher one may be the true one. Only the nearest neighbours are listed, so longer bonds may be left out.", "The remaining notes are on the crystal's structure and ground state.", "r²SCAN puts Cu's and Ag's filled d levels too high, so such a compound's gap is typically 1 to 2 eV too narrow, and can close."], "caution": "Some of these results are doubtful; see the notes after them.", "structure": {"cell": {"a": 5.731, "c": 10.746}, "sites": [["Ag", "4a", 0, 0, 0.25], ["Au", "4d", 0, 0.5, 0], ["F", "16l", 0.1709, 0.6709, 0.1277]], "relaxed_in": "r²SCAN", "starting_structure": "a measured one from the Crystallography Open Database"}, "values": {"host_band_gap_eV": 2.67, "stable_charges": [1, 0, -1], "transition_levels": [{"charges": "+1/0", "above_valence_band_eV": 0.44, "below_conduction_band_eV": 2.22}, {"charges": "0/-1", "above_valence_band_eV": 2.07, "below_conduction_band_eV": 0.6}]}, "ground_state": {"method": "r²SCAN", "program": "our DFT code", "energy_above_hull_meV_per_atom": 0, "magnetic_order": "none"}, "notes_on_the_results": {"notes": ["VASP then ran HSE06 on four of the defect's structures and on the perfect cell, with the atoms held. Those are the states that were stable in r²SCAN or might become so, and the hybrid hasn't tested any other charge. The valence-band top is the perfect cell's highest level, moved by r²SCAN's step from its k-point to the true top, and the gap of 2.7 eV is HSE06's by our DFT code. These values leave out spin–orbit coupling, which narrows the ground state's gap by 0.03 eV.", "As the Fermi level rises through the gap, the defect's charge goes from +1 to 0, then −1. (+1/0) lies 0.44 eV above the valence-band top and 2.22 eV below the conduction-band bottom. (0/−1) lies 2.07 eV above the valence-band top and 0.60 eV below the conduction-band bottom.", "Counting from the valence-band top, the study from r²SCAN's energies, in the same gap, has (+1/0) at 0.91 eV; (0/−1) at 1.87 eV.", "At a charge of −1, it has 1 Au at 2.24 Å and 2 Ag at 2.40 Å, where F had 1 Au at 1.95 Å and 2 Ag at 2.50 Å, and lies 0.3 Å off the site. At a charge of 0, with one unpaired electron and 60% of the atoms' spin on one S, it has 1 Au at 2.24 Å and 2 Ag at 2.40 Å, where F had 1 Au at 1.95 Å and 2 Ag at 2.50 Å, and lies 0.3 Å off the site. At a charge of +1, with two unpaired electrons and 42% of the atoms' spin on one S, it has 1 Au at 2.22 Å and 2 Ag at 2.40 Å, where F had 1 Au at 1.95 Å and 2 Ag at 2.50 Å, and lies 0.3 Å off the site.", "HSE06 often makes so wide a gap too narrow, by a few tenths of an eV or, in the widest, by over 2 eV, so levels may lie further from one edge or both than is given, and one just inside the true gap may be missed."]}, "run_times": {"this_property": ["Our DFT code, r²SCAN single point, 2 runs (12 atoms): 8 s (75 k-points) and 9 s (245 k-points) on 4 vCPUs (AMD EPYC).", "Our DFT code, HSE06 single point with band energies (12 atoms, 5×5×5 k-mesh, bands at 1 k-point): 54 s on 16 vCPUs (AMD EPYC).", "Our DFT code, r²SCAN single point with band energies (12 atoms, 5×5×5 k-mesh, bands at 4 k-points): 8 s on 4 vCPUs (AMD EPYC).", "Our DFT code, r²SCAN DFPT Γ-point phonons, permittivity and Born charges with their ground state (12 atoms, 147 k-points, further k-points of its own for the field's response): 42 s on 16 vCPUs (AMD EPYC).", "pydefect, finite-size charge corrections, 17 runs: 2 to 4 s each on 4 vCPUs, summing to 50 s.", "Its runs, timed or not, include those on the perfect crystal, and the semilocal search for the defect's structures."]}}